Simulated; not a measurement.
{"formula": "C6H8KN5O2", "space_group": "C2/c", "property": "refractive index and optical absorption", "method": {"name": "r²SCAN+rVV10 by independent particles, moved to HSE06's gap, without excitons, local fields, phonons or spin–orbit coupling", "program": "dft", "known_error": "In our tests on 54 crystals with direct gaps over 1.2 eV, it missed the refractive index measured below the gap by 3% on average, while Abbe numbers were about a quarter too high, and absorption near the edge was often only half the measured."}, "notes": ["Local fields would lower the index and the absorption most for light polarised perpendicular to its chains.", "The remaining notes are on the crystal's structure and ground state.", "The gap in r²SCAN+rVV10 is typically 20 to 30% too narrow, by our tests."], "values": {"refractive_index_at_long_wavelengths": 1.7, "electronic_permittivity": 2.88, "refractive_index_at_589_nm": 1.74, "refractive_index_at_589_nm_by_polarisation": {"at 11° from c": 1.47, "at 15° from a": 1.8, "along b": 1.92}, "birefringence_at_long_wavelengths": 0.392, "birefringence_at_589_nm": 0.448, "abbe_number": 22, "onset_of_direct_absorption_at_1_per_μm_eV": 4.76, "onset_above_band_gap_eV": 0.01, "onset_of_direct_absorption_at_10_per_μm_eV": 4.79, "direct_absorption_at_589_nm_per_μm": 0, "efficiency_of_an_ideal_solar_cell_0.5_μm_thick_by_direct_absorption_percent": 0.0}, "structure": {"cell": {"a": 12.009, "b": 12.257, "c": 7.041, "beta": 116.21}, "sites": [["K", "4a", 0, 0, 0], ["C", "4e", 0, 0.413, 0.25], ["C", "4e", 0, 0.5316, 0.25], ["C", "8f", 0.101, 0.2415, 0.2762], ["C", "8f", 0.1059, 0.3544, 0.2785], ["O", "8f", 0.1576, 0.0925, 0.8668], ["N", "4e", 0, 0.1845, 0.25], ["N", "8f", 0.0605, 0.3041, 0.7835], ["N", "8f", 0.1015, 0.4062, 0.8061], ["H", "8f", 0.1361, 0.1705, 0.8458], ["H", "8f", 0.1819, 0.1943, 0.2952], ["H", "8f", 0.1898, 0.3958, 0.2974], ["H", "8f", 0.2411, 0.0889, 0.9857]], "relaxed_in": "r²SCAN+rVV10", "starting_structure": "a measured one from the Crystallography Open Database"}, "ground_state": {"method": "r²SCAN+rVV10", "program": "dft", "energy_above_hull_meV_per_atom": 199, "magnetic_order": "none"}, "notes_on_the_results": {"notes": ["Every transition is moved up by 0.78 eV, which makes the least direct gap 4.76 eV, as in HSE06. That is also its band gap, to within 0.02 eV.", "The transition across r²SCAN+rVV10's least direct gap, at Γ, is forbidden or nearly so: its Kane energy 2|p|²/m is under 0.01 eV. The first transition at that point whose mean Kane energy is 1 eV or more lies 0.16 eV higher. But absorption is strong just above that gap, so the transition across the least direct gap doesn't describe the edge.", "Some polarisation reaches 1 per μm at 4.76 eV, and at 4.87 eV all of them do, a spread of 0.11 eV. The first polarisation lies along b and the last at 38° from c, 90° apart.", "Up to 12 eV, the mean ε₂, smoothed, has peaks of 7.0 at 5.0 eV, 3.2 at 6.5 eV, 2.8 at 7.8 eV and 1.4 at 9.2 eV.", "The onsets share the error of HSE06's gap. In our tests on crystals other than halides to which it gave 4 to 6 eV, HSE06 missed 14 measured band gaps by 0.4 eV on average, nearly always too narrow, and 28 edges of absorption by as much, either way.", "The remaining notes are on the crystal's structure and ground state.", "Its volume ends 6% smaller than in the measured structure from which it began. The calculation leaves out thermal and zero-point expansion."]}, "run_times": {"this_property": ["HSE06 single point with band energies (44 atoms, 12 k-points, bands at 6 k-points): 37 s on 16 vCPUs (AMD EPYC).", "r²SCAN+rVV10 single point with independent-particle optics, 2 runs (44 atoms, 36 k-points): 19 s (1 k-point for the optics, 68 empty bands) and 4.2 min (110 empty bands) on 16 vCPUs (AMD EPYC).", "Together these used 83 vCPU-minutes."]}}